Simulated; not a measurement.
{"formula": "Sr2MgWO6", "space_group": "I4/m", "property": "electric field gradients and quadrupole couplings", "method": {"name": "r²SCAN", "program": "dft", "known_error": "In our tests on 74 crystals, 83 quadrupole couplings of various elements lay typically 10% from the measured ones, and within 25% four times in five, though small ones can be far off."}, "notes": ["The gradients are for atoms at rest. Vzz is the tensor's principal value of largest size. A coupling is the size of eQVzz/h, for the isotope's tabulated quadrupole moment Q (Stone, IAEA, INDC(NDS)-0833, 2021). A site's number counts its element's sites in the structure's order.", "Spin–orbit coupling is left out, which can move the gradients at and beside W. In our tests it moved some heavy elements' by next to nothing, and Bi's in Bi₂Se₃ by over half.", "We haven't compared a gradient at W with measurement, so the known error doesn't cover it.", "The remaining notes are on the crystal's structure and ground state.", "In a wide-gap oxide of Ti, V, Nb, Ta, Mo or W, the gap in r²SCAN is typically 0 to 15% below the measured edge of absorption, by our tests."], "structure": {"cell": {"a": 5.57, "c": 7.971}, "sites": [["Sr", "4d", 0, 0.5, 0.25], ["Mg", "2a", 0, 0, 0], ["W", "2b", 0, 0, 0.5], ["O", "4e", 0, 0, 0.259], ["O", "8h", 0.2237, 0.2946, 0]], "relaxed_in": "r²SCAN", "starting_structure": "a calculated one from the Materials Project"}, "values": {"sites": {"Sr": {"Vzz_1e21_V_per_m2": -3.43, "asymmetry": 0.0, "isotope": "87Sr", "quadrupole_coupling_size_MHz": 25.3, "highest_NQR_line_MHz": 4.22}, "Mg": {"Vzz_1e21_V_per_m2": 0.086, "asymmetry": 0.0, "Vzz_axis": "along c (towards a neighbouring O)", "isotope": "25Mg", "quadrupole_coupling_size_MHz": 0.412, "highest_NQR_line_MHz": 0.124}, "W": {"Vzz_1e21_V_per_m2": 1.81, "asymmetry": 0.0}, "O1": {"Vzz_1e21_V_per_m2": 0.59, "asymmetry": 0.0, "isotope": "17O", "quadrupole_coupling_size_MHz": 0.367, "highest_NQR_line_MHz": 0.11}, "O2": {"Vzz_1e21_V_per_m2": 0.76, "asymmetry": 0.57, "isotope": "17O", "quadrupole_coupling_size_MHz": 0.469, "highest_NQR_line_MHz": 0.133}}}, "ground_state": {"method": "r²SCAN", "program": "dft", "energy_above_hull_meV_per_atom": 0, "magnetic_order": "none"}, "run_times": {"this_property": ["r²SCAN single point with electric field gradients (10 atoms, 300 k-points): 4 s on 4 vCPUs (AMD EPYC)."]}}